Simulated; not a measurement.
{"material": "amorphous SiO₂/largely crystalline HfO₂ with an oxide layer of 50% Po and 50% Ta", "family": "dipole layers between amorphous silica and largely crystalline hafnia", "design": {"dopant": "Po", "codopant": "Ta", "share": 50}, "added_cations_1e14_per_cm2": {"Po": 3.63, "Ta": 3.63}, "method": "Learned potentials made this structure. NEP89 quenched the two films, and PET-MAD relaxed them, and then, with every mass set to 25 u, melted the middle of the stack at 5000 K, held it at 3200 K for 4.5 ps, cooled it to 1400 K in 9 ps and then to 100 K, and relaxed it. r²SCAN at 500 eV (PAW, Γ point, dipole correction) then relaxed it for up to 12 steps, towards 0.12 eV/Å. Atoms tagged 0 stayed where the potentials put them, and those tagged 2 moved as one body. The undoped stacks' and crystalline oxides' values were calculated beforehand in the DFT code, with the same PAW files. A threshold shift is the vacuum step of a blank, which is the same stack with a layer of HfO₂, less this stack's.", "check_against_measurements": "This method missed its check: for six elements, differences between mean shifts were 0.32 V off, where 0.25 was allowed and predicting no change gives 0.44. That supports a large change's direction, and not its size. The other quantities are unchecked. No measured shift was compared for Po.", "limits": "There is no silicon channel, gate metal or fixed charge, and the layer was put at the interface by hand. The potentials have no explicit long-range electrostatics. PET-MAD's energies favour large dipoles more than r²SCAN's do, so it probably exaggerates differences between layers. The slab's free faces can set its gap. The melt's height is fixed by an assumed volume for each oxide, which the added thickness mostly repeats.", "note": "This is one small glass. Its step scatters from glass to glass by 0.6 to 1.2 V, depending on the layer, so only the mean of many is a prediction. A state's shares are as the DFT code divides it among the atoms, and another division would give other shares.", "zero_of_the_shifts": "The blank only adds HfO₂ to HfO₂, which should shift nothing, yet its vacuum step lies 0.26 ± 0.05 V from that of the stack with no layer, for an unknown cause. So the zero of these shifts is unsure by about that much, and those from the blank were mostly more negative than the measured ones.", "threshold_shift_of_all_cells_V": {"mean": -0.796, "standard_error": 0.076, "cells": 125, "mean_from_the_stack_with_no_layer": -0.512}, "r2SCAN": {"vacuum_step_hafnia_less_silica_eV": -0.231, "slab_gap_eV": 2.262, "highest_filled_state_shares": {"O": 0.96, "Si": 0.0, "Hf": 0.04, "Ta": 0.0, "Po": 0.0}, "lowest_empty_state_shares": {"O": 0.45, "Si": 0.02, "Hf": 0.01, "Ta": 0.07, "Po": 0.46}, "threshold_shift_V": -0.503, "largest_force_left_eV_per_angstrom": 0.099, "dopants": {"Po": {"effective_coordination_number": 3.3, "oxygen_bond_angstrom": 2.048, "share_of_its_oxygens_on_Si": 0.38, "share_of_its_oxygens_on_Hf": 0.31}, "Ta": {"effective_coordination_number": 4.78, "oxygen_bond_angstrom": 1.936, "share_of_its_oxygens_on_Si": 0.25, "share_of_its_oxygens_on_Hf": 0.6}}, "Si_O_Si_bridges": 41, "oxygens_on_one_Si": 14, "O_O_bonds": 0}, "structure_from_the_learned_potentials": {"cell_angstrom": [10.5, 10.5, 30.0], "elements": "O O Si O O O O O O O Si O O O Si Si O O Si Si O O Si Si O O Si O Si Si O Si Si Si Si Si O Si Si O Si O Si O O O O O Si O O O O O O Si O O O O O O O Si O O Si O O O O O O Hf Hf Hf O O O Hf O O O O O Hf O O O Hf Hf Hf O O O Hf O O O O O Hf O O O O O O O Hf O O O O Hf O Hf O O Hf Hf O O O Hf O O O O O Hf O Hf Hf Hf Hf O Hf O O O Hf O Hf O Ta O O Ta O Po O O Po O O O O O O O Ta O Po O O Po O O Ta", "tags": "10100010110100101111011010000011100011111111101011110000100000100001011122112221211122111112122221211212212122121111121221112222222111121112222111111111111111111111111111", "positions_angstrom": [[8.361, 8.682, 10.169], [10.096, 2.97, 6.206], [2.203, 0.134, 11.172], [10.276, 7.886, 8.329], [8.275, 9.634, 7.685], [0.673, 5.413, 7.447], [8.315, 4.867, 10.565], [6.567, 9.819, 5.541], [1.148, 6.136, 9.863], [9.2, 0.398, 11.078], [7.968, 6.648, 6.555], [7.586, 6.92, 12.766], [10.433, 0.871, 7.75], [6.603, 4.826, 8.547], [6.039, 7.099, 13.207], [10.237, 1.318, 6.195], [2.797, 1.098, 13.804], [3.208, 6.067, 15.245], [10.071, 1.448, 11.941], [2.189, 5.455, 10.936], [8.426, 7.992, 5.699], [3.274, 1.335, 10.889], [5.536, 4.2, 12.636], [3.906, 7.888, 8.105], [3.333, 6.598, 11.111], [9.047, 0.356, 5.571], [1.273, 0.52, 8.581], [5.052, 3.951, 6.725], [8.095, 9.594, 6.073], [8.754, 8.41, 8.637], [5.609, 4.314, 11.011], [3.928, 8.08, 11.146], [3.062, 2.554, 9.778], [2.573, 0.771, 6.041], [4.541, 2.48, 7.176], [5.128, 10.182, 6.206], [2.968, 9.316, 11.776], [3.113, 8.916, 17.448], [8.575, 9.482, 11.549], [7.236, 9.888, 12.411], [6.875, 4.242, 10.014], [5.961, 7.71, 14.69], [3.317, 2.584, 14.243], [2.801, 4.052, 10.317], [3.657, 5.729, 18.969], [2.347, 10.496, 7.477], [6.942, 3.496, 13.094], [4.578, 6.407, 7.956], [9.041, 3.462, 10.077], [10.148, 2.796, 11.035], [5.21, 8.018, 12.124], [7.55, 2.718, 9.955], [7.896, 7.128, 8.124], [5.435, 1.147, 6.888], [3.135, 2.264, 6.38], [9.962, 4.317, 7.168], [9.357, 1.829, 13.319], [4.354, 2.448, 8.782], [2.32, 7.533, 7.866], [6.473, 6.124, 6.197], [8.878, 5.3, 6.444], [1.109, 0.936, 5.36], [4.179, 8.503, 9.599], [0.96, 6.769, 8.341], [9.624, 3.639, 8.615], [4.681, 8.892, 7.091], [5.628, 5.337, 7.348], [1.724, 2.033, 9.031], [3.78, 10.468, 5.282], [2.254, 7.53, 17.418], [1.018, 0.712, 12.121], [1.382, 10.072, 9.864], [5.782, 5.655, 22.708], [7.036, 2.153, 24.289], [9.103, 0.723, 15.451], [6.51, 3.109, 20.721], [8.505, 5.658, 22.894], [5.782, 2.154, 22.707], [5.744, 0.405, 24.664], [7.545, 0.852, 18.517], [5.743, 7.41, 24.663], [1.031, 8.987, 19.918], [4.508, 8.358, 16.755], [9.2, 5.274, 18.138], [0.49, 3.906, 24.655], [9.621, 7.406, 23.182], [3.165, 2.214, 18.23], [9.834, 0.473, 21.003], [0.992, 7.359, 13.756], [2.744, 9.328, 20.674], [0.521, 6.383, 17.698], [7.039, 9.152, 24.289], [5.102, 4.301, 17.112], [3.257, 2.156, 22.903], [5.785, 9.151, 22.706], [9.619, 3.906, 23.181], [0.49, 0.405, 24.656], [6.223, 6.509, 17.438], [8.506, 9.155, 22.895], [7.064, 2.745, 17.496], [9.642, 2.762, 15.621], [4.369, 7.408, 23.193], [4.452, 3.844, 21.08], [8.186, 7.404, 24.712], [2.931, 3.906, 24.715], [3.487, 9.563, 18.838], [5.743, 3.908, 24.664], [5.246, 10.261, 14.441], [8.184, 3.906, 24.708], [1.781, 9.155, 24.289], [1.819, 0.934, 20.487], [0.489, 7.406, 24.656], [1.926, 3.484, 20.666], [9.725, 3.774, 21.082], [9.257, 5.464, 20.15], [9.127, 0.647, 17.361], [3.47, 2.136, 20.316], [0.532, 5.65, 22.699], [5.952, 0.278, 17.15], [1.783, 5.654, 24.288], [7.038, 5.656, 24.289], [9.213, 7.296, 20.988], [4.139, 0.394, 21.144], [0.166, 2.423, 18.754], [9.62, 0.407, 23.183], [3.254, 9.158, 22.903], [2.93, 0.406, 24.718], [3.255, 5.657, 22.902], [0.529, 2.154, 22.701], [8.186, 0.404, 24.711], [4.37, 0.407, 23.194], [5.411, 2.089, 19.399], [7.226, 4.817, 17.561], [9.573, 8.903, 19.841], [5.084, 2.312, 17.284], [4.371, 3.908, 23.192], [9.602, 5.054, 13.555], [4.282, 6.138, 17.159], [7.796, 9.634, 19.345], [0.531, 9.151, 22.701], [8.502, 2.155, 22.895], [1.783, 2.155, 24.287], [2.929, 7.406, 24.716], [2.632, 5.522, 20.569], [0.248, 10.258, 14.88], [8.579, 3.674, 14.338], [7.871, 9.497, 15.502], [1.722, 5.154, 12.444], [6.05, 9.288, 15.828], [5.307, 5.641, 13.268], [1.392, 2.658, 17.136], [7.919, 1.966, 20.104], [7.715, 4.729, 15.554], [2.095, 9.75, 14.442], [1.714, 4.542, 17.463], [0.345, 5.86, 15.717], [0.802, 5.882, 19.714], [2.518, 10.078, 16.432], [4.306, 3.19, 13.053], [3.317, 7.408, 21.11], [2.089, 3.58, 14.605], [0.304, 2.064, 20.607], [9.837, 7.873, 18.165], [9.335, 7.217, 13.964], [7.28, 4.726, 19.808], [7.319, 1.602, 14.788], [6.262, 1.046, 13.162], [9.606, 8.704, 12.524], [4.256, 2.278, 15.495], [1.68, 5.577, 14.383]]}, "structure_after_r2SCAN": {"cell_angstrom": [10.5, 10.5, 30.0], "elements": "O O Si O O O O O O O Si O O O Si Si O O Si Si O O Si Si O O Si O Si Si O Si Si Si Si Si O Si Si O Si O Si O O O O O Si O O O O O O Si O O O O O O O Si O O Si O O O O O O Hf Hf Hf O O O Hf O O O O O Hf O O O Hf Hf Hf O O O Hf O O O O O Hf O O O O O O O Hf O O O O Hf O Hf O O Hf Hf O O O Hf O O O O O Hf O Hf Hf Hf Hf O Hf O O O Hf O Hf O Ta O O Ta O Po O O Po O O O O O O O Ta O Po O O Po O O Ta", "tags": "10100010110100101111011010000011100011111111101011110000100000100001011122112221211122111112122221211212212122121111121221112222222111121112222111111111111111111111111111", "positions_angstrom": [[8.358, 8.677, 10.165], [10.096, 2.97, 6.206], [2.215, 0.146, 11.177], [10.276, 7.886, 8.329], [8.275, 9.634, 7.685], [0.673, 5.413, 7.447], [8.327, 4.901, 10.547], [6.567, 9.819, 5.541], [1.152, 6.139, 9.86], [9.276, 0.387, 11.01], [7.968, 6.648, 6.555], [7.624, 6.964, 12.769], [10.433, 0.871, 7.75], [6.603, 4.826, 8.547], [6.078, 7.137, 13.186], [10.237, 1.318, 6.195], [2.823, 1.099, 13.834], [3.234, 6.096, 15.221], [10.084, 1.458, 11.912], [2.201, 5.474, 10.933], [8.426, 7.992, 5.699], [3.287, 1.346, 10.888], [5.582, 4.223, 12.657], [3.906, 7.888, 8.105], [3.351, 6.615, 11.085], [9.047, 0.356, 5.571], [1.273, 0.52, 8.581], [5.052, 3.951, 6.725], [8.095, 9.594, 6.073], [8.754, 8.41, 8.637], [5.631, 4.332, 11.028], [3.942, 8.099, 11.134], [3.063, 2.56, 9.781], [2.573, 0.771, 6.041], [4.541, 2.48, 7.176], [5.128, 10.182, 6.206], [2.987, 9.327, 11.773], [3.17, 8.931, 17.464], [8.634, 9.491, 11.53], [7.332, 9.937, 12.429], [6.886, 4.261, 10.02], [5.972, 7.777, 14.654], [3.35, 2.592, 14.259], [2.807, 4.06, 10.323], [3.721, 5.745, 18.982], [2.347, 10.496, 7.477], [6.993, 3.53, 13.104], [4.578, 6.407, 7.956], [9.053, 3.489, 10.085], [10.166, 2.828, 11.036], [5.243, 8.034, 12.086], [7.564, 2.738, 9.986], [7.896, 7.128, 8.124], [5.435, 1.147, 6.888], [3.135, 2.264, 6.38], [9.962, 4.317, 7.168], [9.286, 1.798, 13.255], [4.354, 2.448, 8.782], [2.32, 7.533, 7.866], [6.473, 6.124, 6.197], [8.878, 5.3, 6.444], [1.109, 0.936, 5.36], [4.188, 8.523, 9.585], [0.96, 6.769, 8.341], [9.624, 3.639, 8.615], [4.681, 8.892, 7.091], [5.628, 5.337, 7.348], [1.729, 2.034, 9.03], [3.78, 10.468, 5.282], [2.328, 7.539, 17.415], [1.042, 0.751, 12.123], [1.399, 10.08, 9.867], [5.84, 5.655, 22.711], [7.095, 2.153, 24.293], [9.15, 0.731, 15.466], [6.569, 3.134, 20.76], [8.564, 5.657, 22.898], [5.841, 2.153, 22.711], [5.803, 0.404, 24.668], [7.577, 0.878, 18.551], [5.802, 7.41, 24.667], [1.114, 8.988, 19.902], [4.55, 8.399, 16.716], [9.238, 5.339, 18.147], [0.548, 3.905, 24.659], [9.68, 7.405, 23.186], [3.208, 2.265, 18.25], [9.896, 0.482, 20.985], [1.035, 7.4, 13.764], [2.811, 9.318, 20.691], [0.558, 6.438, 17.725], [7.098, 9.152, 24.293], [5.133, 4.336, 17.084], [3.316, 2.156, 22.907], [5.844, 9.15, 22.709], [9.678, 3.905, 23.185], [0.549, 0.404, 24.66], [6.256, 6.549, 17.451], [8.565, 9.154, 22.899], [7.11, 2.795, 17.508], [9.745, 2.773, 15.554], [4.428, 7.408, 23.197], [4.512, 3.856, 21.074], [8.245, 7.403, 24.716], [2.99, 3.905, 24.719], [3.588, 9.529, 18.86], [5.802, 3.907, 24.668], [5.325, 10.342, 14.426], [8.243, 3.905, 24.711], [1.84, 9.154, 24.292], [1.867, 0.952, 20.397], [0.548, 7.405, 24.66], [1.979, 3.487, 20.699], [9.765, 3.783, 21.086], [9.322, 5.479, 20.174], [9.165, 0.716, 17.359], [3.534, 2.137, 20.344], [0.591, 5.649, 22.703], [5.999, 0.315, 17.12], [1.842, 5.653, 24.291], [7.097, 5.655, 24.292], [9.299, 7.311, 20.984], [4.178, 0.399, 21.147], [0.188, 2.531, 18.77], [9.679, 0.406, 23.187], [3.313, 9.158, 22.907], [2.989, 0.406, 24.722], [3.314, 5.657, 22.905], [0.588, 2.153, 22.705], [8.245, 0.404, 24.714], [4.429, 0.406, 23.198], [5.477, 2.1, 19.412], [7.274, 4.86, 17.61], [9.652, 8.952, 19.891], [5.13, 2.367, 17.31], [4.43, 3.908, 23.196], [9.631, 5.099, 13.542], [4.318, 6.167, 17.175], [7.874, 9.662, 19.332], [0.59, 9.15, 22.705], [8.561, 2.154, 22.898], [1.842, 2.155, 24.291], [2.988, 7.405, 24.72], [2.692, 5.526, 20.589], [0.309, 10.298, 14.865], [8.631, 3.713, 14.358], [7.932, 9.492, 15.46], [1.73, 5.203, 12.438], [6.098, 9.335, 15.821], [5.35, 5.673, 13.268], [1.44, 2.701, 17.21], [7.964, 1.99, 20.12], [7.793, 4.77, 15.575], [2.146, 9.772, 14.486], [1.77, 4.59, 17.405], [0.354, 5.938, 15.709], [0.864, 5.871, 19.704], [2.533, 10.081, 16.455], [4.392, 3.171, 13.091], [3.347, 7.403, 21.114], [2.126, 3.605, 14.561], [0.376, 2.086, 20.628], [9.917, 7.947, 18.174], [9.398, 7.247, 13.94], [7.337, 4.74, 19.809], [7.362, 1.655, 14.834], [6.391, 1.087, 13.181], [9.67, 8.698, 12.486], [4.239, 2.292, 15.546], [1.699, 5.592, 14.4]]}, "run_times": ["melt and quench of 2 cells with the learned potential PET-MAD, 64 runs (170 atoms): 2,126 to 9,686 s each on 4 vCPUs (AMD EPYC, Intel Xeon).", "r²SCAN relaxation, 126 runs (170 atoms): 477 to 2,727 s each on 16 vCPUs (AMD EPYC, Intel Xeon).", "HSE06 single point, 4 runs (170 atoms): 732 to 1,342 s each on 16 vCPUs (AMD EPYC, Intel Xeon)."]}